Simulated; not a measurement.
{"step": "CH3CH2CH2* → CH3CHCH2* + H*", "face": "TaSi₂(10-12)", "about": "Part of a network of reactions for the thermal atomic layer deposition of TaSi2 on itself. The slab was cut from the crystal at rev-vdW-DF2's lattice (a = 4.800, c = 6.586 Å), and is 7.6 Å thick, with its lowest 52% of atoms held and Si outermost. In rev-vdW-DF2 it had the lowest surface energy of 24 endings of 6 low-index faces that aren't polar, each in its smallest cell, at chemical potentials midway between those of the film's equilibria with its two neighbouring solids. In rev-vdW-DF2's tests of this slab with Cl, CO and an adatom, a finer k-mesh than the energies' moved an energy of adsorption by up to 0.009 eV (0.6%), a wider cell (where the site was the same) by 0.01 eV (0.7%), and more held layers by 0.06 eV (3.8%), where the percentages are of those energies' mean size.", "method": "Plane-wave PAW DFT in our DFT code. rev-vdW-DF2 made the structures and vibrations, from starts that learned potentials proposed, and r²SCAN+rVV10, optB88-vdW and RPBE are single points on those structures. optB88-vdW is close kin to rev-vdW-DF2, so their agreement shows little, and RPBE has no dispersion, so it binds large fragments too weakly. A star marks what is adsorbed. Each fragment is alone in its cell on a clean face, where a film that grows is crowded and rough. Energies are electronic, with no zero-point energy unless they say so. The slab is Ta27Si60, with its lowest 45 atoms held, in a cell of 1.53 nm² by 25 Å, with a dipole correction. Its k-mesh is 2×2 shifted for structures and 3×3 shifted for energies, which are extrapolated from a Gaussian smearing of 0.2 eV. Each energy had a search for lower electronic states. rev-vdW-DF2's also tested for a magnet, and the other methods have spin only where it found one. Wavenumbers are with the slab held still, so by the reduced mass the stretch of a bond to one of its atoms is too low, by up to about half where that atom is much the lighter. Reactants and products are each at their lowest found, and apart, from runs that aren't among those timed here. Atoms count as bonded within 1.22 times the sum of their covalent radii plus 0.1 Å, and hollows of different stacking aren't told apart.", "search": "The learned potential PET-MAD began 18 scans and 40 guesses with the bonds half made, and refined the lowest, which it also tried at 24 other places. Another learned potential climbed from 32 copies of the lowest tops. DFT tried 4 of the lowest paths, and a lower one may exist. Moves between sites and conformers are taken to be faster than the step. One calculator jumped between all these structures, which is the likely cause of any warning on its trajectory's energy.", "known_errors": ["Against 15 barriers of small molecules on Ru, Rh, Ir and NiAl, derived from measurements (three are those of functionals that match molecular beams, one of them RPBE), the mean absolute error was 0.41 eV (46% of the mean size) in rev-vdW-DF2, 0.50 (55%) in r²SCAN+rVV10, 0.35 (39%) in optB88-vdW and 0.16 (18%) in RPBE. On average rev-vdW-DF2 put the 7 from the gas 0.56 eV (77%) too low, the 5 splittings on the surface 0.29 eV (31%) too low and the 3 recombinations 0.28 eV (22%) too high. In rev-vdW-DF2, 29 differences between them of over 0.2 eV (0.87 on average) were 58% off, and 86% had the right sign. So rev-vdW-DF2 missed our pass mark (0.2 eV and 25%, with differences under 50% off and 85% right in sign). RPBE met it. Trends between faces are barely tested. No measured case had a halogen, a precursor or a large ligand, or was on Mo or a silicide.", "A random 162 steps were searched again on PET-MAD alone, about three times as hard and from another seed. In rev-vdW-DF2 its top was over 0.1 eV lower (about 14% of a typical barrier) in 24, and that much higher in 11. Only 10 of the lower ones were converged saddles that lead to the products, and those were at most 0.5 eV lower.", "As a test of the program alone, VASP made r²SCAN+rVV10 single points on the same structures for 1099 steps of smaller fragments without spin. Its barriers differed from our DFT code's by a mean 0.004 eV (0.6% of their mean size), and by at most 0.03."], "outcome": "The top is a saddle that was converged on DFT's forces, with a negative curvature along its mode. DFT relaxations from its two sides gave the structures before and after it. Those could stop at 0.05 eV/Å, so either may be a shelf and no true minimum.", "top_above_the_reactants_eV": {"rev-vdW-DF2": 1.08, "r²SCAN+rVV10": 1.13, "optB88-vdW": 1.14, "RPBE": 1.19, "range": "0.11 eV, 10% of their mean size (0.06 eV without RPBE)"}, "reaction_energy_eV": {"rev-vdW-DF2": 0.28, "r²SCAN+rVV10": 0.23, "optB88-vdW": 0.31, "RPBE": 0.54, "range": "0.31 eV, 91% of their mean size (0.08 eV without RPBE)", "signs": "agree"}, "rates": {"about": "By transition-state theory, at kT/h over the highest in free energy of the top and the two sides, with no tunnelling, diffusion or count of equivalent paths. Where two fragments meet, a constant is per site, and is to be multiplied by both coverages. The adsorbate's atoms vibrate harmonically on a rigid slab, with imaginary modes and those under 50 cm⁻¹ raised to that, which understates the entropy of what is loosely bound.", "°C": [200, 300, 400], "forward": {"rev-vdW-DF2_zero_point_change_to_the_top_eV": -0.16, "rev-vdW-DF2_prefactor_over_the_top_at_300_°C_per_s": "2.2e+12", "log10_rate_constant_per_s": {"rev-vdW-DF2": [2.4, 4.2, 5.5], "r²SCAN+rVV10": [1.9, 3.8, 5.1], "optB88-vdW": [1.8, 3.7, 5.0], "RPBE": [1.2, 3.2, 4.6], "range": [1.2, 1.0, 0.9], "range_without_RPBE": [0.6, 0.5, 0.5]}}, "backward": {"rev-vdW-DF2_zero_point_change_to_the_top_eV": -0.02, "rev-vdW-DF2_prefactor_over_the_top_at_300_°C_per_s": "1.7e+13", "log10_rate_constant_per_s": {"rev-vdW-DF2": [4.8, 6.4, 7.4], "r²SCAN+rVV10": [3.8, 5.5, 6.7], "optB88-vdW": [4.6, 6.1, 7.2], "RPBE": [6.4, 7.7, 8.5], "range": [2.6, 2.2, 1.8], "range_without_RPBE": [1.0, 0.9, 0.7]}}}, "in_rev-vdW-DF2": {"apart": {"CH3CH2CH2*": "C to 1 Si and 1 Ta; H to 1 Ta", "CH3CHCH2*": "C to 1 Si (×2); H to 1 Ta", "H*": "H to 1 Si and 1 Ta"}, "along_the_path": {"before": {"eV_against_the_top_on_the_structures_mesh": -0.8, "parting_C4–H5_Å": 1.13, "bonded": "C to 1 Si"}, "top": {"eV_against_the_top_on_the_structures_mesh": 0.0, "parting_C4–H5_Å": 1.68, "bonded": "C to 1 Si; C to 1 Ta; H to 1 Si and 1 Ta"}, "after": {"eV_against_the_top_on_the_structures_mesh": -0.35, "parting_C4–H5_Å": 2.49, "bonded": "C to 1 Si; C to 1 Ta; H to 1 Si and 1 Ta"}}, "at_the_top": {"bonds_to_the_slab_Å": {"C1–Si(s)": [1.89], "C4–Ta(s)": [2.52], "H5–Ta(s)": [1.88], "H5–Si(s)": [1.91]}, "own_bonds_Å": {"C1–C4": 1.53, "C4–C7": 1.52}, "bader_charge_e": -1.03, "bader_charges_e": {"C1": -0.66, "C4": -0.22, "C7": 0.03}, "work_function_eV": {"clean": 4.94, "with_it": 4.59}, "d_band_centre_of_the_bonded_atoms_when_clean_eV": 0.62, "largest_move_of_a_slab_atom_Å": 0.31, "wavenumbers_cm-1": "942i 77 126 146 219 246 326 374 596 672 778 852 913 967 998 1082 1109 1164 1278 1353 1375 1432 1432 1641 2903 2911 2923 2960 2969 2996", "structure_Å": "C1 0.00 0.00 1.79; H2 0.85 -0.10 2.49; H3 -0.80 -0.70 2.11; C4 -0.53 1.43 1.67; H5 -1.99 1.21 0.88; H6 0.32 2.11 1.53; C7 -1.35 1.92 2.86; H8 -2.24 1.29 3.03; H9 -0.73 1.88 3.78; H10 -1.69 2.95 2.72; Si(s) 0.33 -0.39 -0.03; Ta(s) -1.20 1.74 -0.74; Si(s) -3.50 0.52 -0.06"}}, "run_times": ["a search for a fragment's poses with the learned potential PET-MAD (97 atoms): 474 s on 16 vCPUs (AMD EPYC).", "a search for a step's saddles with the learned potential PET-MAD (97 atoms): 632 s on 16 vCPUs (AMD EPYC).", "rev-vdW-DF2 search for a saddle and its ends in our DFT code, with the learned potential PET-MAD choosing the steps, 2 runs (97 atoms): 461 to 949 s each on 16 vCPUs (AMD EPYC).", "rev-vdW-DF2 relaxation of a slab in our DFT code (87 atoms): 36 s on 16 vCPUs (AMD EPYC).", "rev-vdW-DF2 single point on a slab in our DFT code, with a search for lower electronic states, 3 runs (87 to 97 atoms): 24 to 354 s each on 16 vCPUs (AMD EPYC).", "r²SCAN+rVV10 single point on a slab in our DFT code, with a search for lower electronic states, 2 runs (87 to 97 atoms): 135 to 291 s each on 16 vCPUs (AMD EPYC, Intel Xeon).", "optB88-vdW single point on a slab in our DFT code, with a search for lower electronic states, 2 runs (87 to 97 atoms): 43 to 194 s each on 16 vCPUs (AMD EPYC, Intel Xeon).", "RPBE single point on a slab in our DFT code, with a search for lower electronic states, 2 runs (87 to 97 atoms): 48 to 106 s each on 16 vCPUs (AMD EPYC).", "searches for saddles and their ends with a learned potential, and not DFT (97 atoms): 7 s on one shared H100.", "rev-vdW-DF2 force constants of an adsorbate by finite differences in our DFT code, 2 runs (97 atoms): 650 to 665 s each on 16 vCPUs (AMD EPYC)."]}